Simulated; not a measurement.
{"material": "amorphous SiO₂/largely crystalline HfO₂ with an oxide layer of 50% Tm and 50% Zr", "family": "dipole layers between amorphous silica and largely crystalline hafnia", "design": {"dopant": "Tm", "codopant": "Zr", "share": 50}, "added_cations_1e14_per_cm2": {"Tm": 3.63, "Zr": 3.63}, "method": "Learned potentials made this structure. NEP89 quenched the two films, and PET-MAD relaxed them, and then, with every mass set to 25 u, melted the middle of the stack at 5000 K, held it at 3200 K for 4.5 ps, cooled it to 1400 K in 9 ps and then to 100 K, and relaxed it. r²SCAN in our DFT code at 500 eV (PAW, Γ point, dipole correction) then relaxed it for up to 12 steps, towards 0.12 eV/Å. Atoms tagged 0 stayed where the potentials put them, and those tagged 2 moved as one body. The undoped stacks' and crystalline oxides' values were calculated beforehand in our DFT code, with the same PAW files. A threshold shift is the vacuum step of a blank, which is the same stack with a layer of HfO₂, less this stack's. The learned potential is poor for open 4f shells, so it melted Lu in place of Tm, and only the DFT relaxation tells the two apart. There Tm is trivalent, with its 4f electrons held in the core, so their levels are left out of the gap.", "check_against_measurements": "This method missed its check: for six elements, differences between mean shifts were 0.32 V off, where 0.25 was allowed and predicting no change gives 0.44. That supports a large change's direction, and not its size. The other quantities are unchecked. No measured shift was compared for Tm. No measured shift was compared for Zr.", "limits": "There is no silicon channel, gate metal or fixed charge, and the layer was put at the interface by hand. The potentials have no explicit long-range electrostatics. PET-MAD's energies favour large dipoles more than r²SCAN's do, so it probably exaggerates differences between layers. The slab's free faces can set its gap. The melt's height is fixed by an assumed volume for each oxide, which the added thickness mostly repeats.", "note": "This is one small glass. Its step scatters from glass to glass by 0.6 to 1.2 V, depending on the layer, so only the mean of many is a prediction. A state's shares are as our DFT code divides it among the atoms, and another division would give other shares.", "caution": "Some of these results are doubtful; see the notes after them.", "zero_of_the_shifts": "The blank only adds HfO₂ to HfO₂, which should shift nothing, yet its vacuum step lies 0.26 ± 0.05 V from that of the stack with no layer, for an unknown cause. So the zero of these shifts is unsure by about that much, and those from the blank were mostly more negative than the measured ones. This layer's mean shift is negative from the blank and positive from the stack with no layer, so the calculation doesn't show which way it moves a threshold.", "threshold_shift_of_all_cells_V": {"mean": -0.135, "standard_error": 0.071, "cells": 128, "mean_from_the_stack_with_no_layer": 0.13}, "r2SCAN": {"vacuum_step_hafnia_less_silica_eV": -1.805, "slab_gap_eV": 4.226, "highest_filled_state_shares": {"O": 0.95, "Si": 0.03, "Hf": 0.0, "Tm": 0.01, "Zr": 0.0}, "lowest_empty_state_shares": {"O": 0.39, "Si": 0.0, "Hf": 0.61, "Tm": 0.0, "Zr": 0.0}, "threshold_shift_V": -0.198, "largest_force_left_eV_per_angstrom": 0.099, "dopants": {"Tm": {"effective_coordination_number": 5.28, "oxygen_bond_angstrom": 2.197, "share_of_its_oxygens_on_Si": 0.6, "share_of_its_oxygens_on_Hf": 0.55}, "Zr": {"effective_coordination_number": 4.56, "oxygen_bond_angstrom": 2.049, "share_of_its_oxygens_on_Si": 0.56, "share_of_its_oxygens_on_Hf": 0.33}}, "Si_O_Si_bridges": 38, "oxygens_on_one_Si": 20, "O_O_bonds": 0}, "structure_from_the_learned_potentials": {"cell_angstrom": [10.5, 10.5, 30.0], "elements": "O O Si O Si Si Si O O O O Si O O O O O O O Si O Si O Si O Si Si O O Si O Si O O O O O Si O O Si O Si Si O O Si O O O O Si Si O O O Si O Si O O O O O O O O Si O Si Si O Hf O O Hf O Hf O O Hf O Hf O O O O O Hf Hf O O Hf O O O O Hf O O Hf O O O O O O O Hf Hf O O O O Hf O Hf O Hf Hf O O Hf Hf Hf O O Hf O O Hf O Hf O O O O Hf O Hf O O O O O O Tm Tm Zr O O O O Zr O Zr O O O O Tm O O Tm Zr O", "tags": "0111000110110110100101010110110110111100010001011111101100011000100111012211111112222121122112112121121111221221212222211222112122222111221121211111111111111111111111", "positions_angstrom": [[1.367, 3.552, 9.275], [0.408, 6.616, 13.353], [6.88, 4.862, 9.818], [1.828, 4.293, 14.004], [2.68, 0.043, 7.48], [1.785, 3.06, 7.779], [7.221, 2.867, 6.164], [2.133, 8.463, 14.651], [7.586, 1.036, 11.117], [1.906, 1.447, 7.712], [6.306, 9.214, 11.616], [4.795, 8.898, 12.144], [5.672, 4.278, 8.867], [10.414, 7.22, 10.865], [3.739, 4.984, 12.566], [3.459, 10.0, 8.826], [3.952, 0.592, 15.243], [0.466, 3.497, 6.854], [2.461, 7.602, 8.806], [7.738, 2.033, 14.307], [6.526, 1.433, 5.763], [10.043, 6.157, 12.016], [8.234, 2.994, 7.516], [7.519, 9.966, 10.815], [9.153, 5.465, 6.786], [2.831, 3.667, 12.869], [8.999, 10.197, 15.408], [6.089, 9.77, 6.997], [4.214, 10.268, 12.778], [3.44, 0.818, 13.715], [8.081, 5.749, 9.104], [10.438, 8.82, 11.014], [5.424, 4.64, 14.765], [5.876, 3.805, 6.377], [10.207, 9.378, 14.604], [8.542, 6.393, 12.562], [6.206, 5.706, 10.975], [0.661, 3.416, 10.745], [10.291, 7.312, 8.099], [7.688, 7.738, 7.574], [4.943, 3.433, 7.687], [9.054, 1.107, 14.601], [8.811, 6.591, 7.907], [9.366, 3.856, 6.634], [3.839, 0.305, 6.332], [3.787, 8.45, 10.952], [5.399, 0.698, 6.729], [1.923, 3.049, 11.678], [8.078, 2.817, 12.905], [3.676, 2.359, 13.335], [10.497, 4.761, 11.367], [9.991, 6.286, 17.306], [8.34, 2.451, 11.323], [5.242, 8.067, 8.787], [7.649, 3.571, 10.437], [0.843, 5.378, 17.056], [3.756, 8.474, 9.358], [8.5, 3.417, 5.244], [6.584, 8.789, 8.164], [1.84, 0.481, 13.816], [9.933, 2.338, 10.897], [1.533, 9.385, 7.183], [3.312, 3.668, 7.477], [7.314, 9.8, 9.213], [8.641, 9.288, 20.982], [0.505, 9.265, 9.576], [5.182, 1.82, 7.919], [1.156, 9.509, 13.853], [8.94, 9.354, 11.313], [4.326, 4.863, 15.967], [1.046, 8.33, 8.362], [0.897, 9.19, 12.275], [8.601, 9.53, 23.221], [5.103, 0.465, 24.749], [1.049, 2.165, 16.323], [1.568, 0.045, 19.356], [10.483, 9.186, 19.067], [5.251, 5.239, 19.257], [8.656, 6.736, 21.001], [6.86, 6.452, 19.199], [0.031, 2.705, 20.654], [10.348, 5.398, 22.94], [1.596, 4.278, 23.225], [3.351, 0.142, 22.937], [3.349, 5.389, 22.931], [10.173, 1.181, 19.402], [10.351, 0.147, 22.929], [3.338, 4.355, 19.132], [1.584, 5.379, 19.227], [6.85, 6.865, 24.322], [1.598, 0.464, 24.75], [1.65, 4.051, 21.068], [7.266, 4.96, 15.914], [1.596, 2.906, 24.7], [4.938, 1.519, 20.573], [8.918, 10.456, 16.994], [5.095, 2.907, 24.703], [6.883, 7.858, 20.615], [3.348, 2.863, 22.743], [8.596, 3.565, 21.088], [6.698, 2.653, 20.685], [8.597, 5.717, 24.756], [9.873, 7.532, 16.342], [2.807, 7.079, 18.51], [10.243, 6.628, 18.905], [10.482, 4.061, 19.217], [10.349, 8.12, 22.743], [6.849, 8.118, 22.739], [5.381, 10.467, 19.352], [10.35, 6.868, 24.328], [5.1, 5.716, 24.745], [5.237, 9.234, 21.092], [10.351, 2.871, 22.742], [4.869, 6.746, 20.595], [3.35, 6.862, 24.318], [3.35, 8.115, 22.734], [10.351, 1.614, 24.323], [6.851, 0.146, 22.932], [6.85, 1.612, 24.327], [3.285, 2.767, 20.537], [2.881, 1.673, 18.753], [8.601, 0.464, 24.749], [1.6, 9.529, 23.221], [3.35, 1.612, 24.328], [10.318, 7.9, 20.642], [7.699, 3.104, 15.514], [8.599, 8.159, 24.695], [3.296, 7.977, 20.55], [5.099, 8.157, 24.693], [8.602, 2.906, 24.697], [5.099, 4.274, 23.224], [6.85, 5.393, 22.933], [8.6, 4.281, 23.227], [3.51, 9.555, 19.278], [6.758, 3.869, 19.136], [5.071, 4.019, 21.065], [1.602, 8.158, 24.694], [5.101, 9.528, 23.221], [1.585, 6.727, 20.747], [8.735, 10.272, 18.973], [1.602, 5.716, 24.751], [1.583, 9.281, 21.054], [6.845, 2.867, 22.746], [5.418, 5.244, 17.161], [7.322, 1.062, 19.706], [4.688, 7.643, 13.163], [2.59, 6.497, 13.707], [0.431, 3.95, 15.511], [2.891, 8.253, 16.783], [5.518, 0.622, 17.442], [6.446, 1.09, 14.374], [9.233, 5.239, 15.054], [7.718, 9.227, 15.088], [2.818, 1.644, 16.744], [3.343, 6.158, 15.668], [5.837, 10.207, 15.766], [7.086, 6.59, 14.759], [1.706, 1.483, 20.899], [8.603, 5.409, 17.431], [3.541, 3.506, 16.326], [5.88, 5.878, 12.966], [2.063, 10.065, 17.25], [6.914, 9.132, 18.99], [8.543, 5.153, 19.567], [8.984, 7.186, 14.482], [4.702, 8.641, 16.364]]}, "structure_after_r2SCAN": {"cell_angstrom": [10.5, 10.5, 30.0], "elements": "O O Si O Si Si Si O O O O Si O O O O O O O Si O Si O Si O Si Si O O Si O Si O O O O O Si O O Si O Si Si O O Si O O O O Si Si O O O Si O Si O O O O O O O O Si O Si Si O Hf O O Hf O Hf O O Hf O Hf O O O O O Hf Hf O O Hf O O O O Hf O O Hf O O O O O O O Hf Hf O O O O Hf O Hf O Hf Hf O O Hf Hf Hf O O Hf O O Hf O Hf O O O O Hf O Hf O O O O O O Tm Tm Zr O O O O Zr O Zr O O O O Tm O O Tm Zr O", "tags": "0111000110110110100101010110110110111100010001011111101100011000100111012211111112222121122112112121121111221221212222211222112122222111221121211111111111111111111111", "positions_angstrom": [[1.367, 3.552, 9.275], [0.56, 6.57, 13.32], [6.904, 4.833, 9.816], [1.974, 4.164, 14.011], [2.68, 0.043, 7.48], [1.785, 3.06, 7.779], [7.221, 2.867, 6.164], [2.336, 8.328, 14.619], [7.628, 1.011, 11.123], [1.906, 1.447, 7.712], [6.412, 9.119, 11.602], [4.91, 8.782, 12.126], [5.672, 4.278, 8.867], [10.426, 7.191, 10.868], [3.929, 4.832, 12.606], [3.459, 10.0, 8.826], [4.182, 0.519, 15.267], [0.466, 3.497, 6.854], [2.461, 7.602, 8.806], [7.985, 1.961, 14.322], [6.526, 1.433, 5.763], [10.134, 6.114, 12.027], [8.234, 2.994, 7.516], [7.58, 9.939, 10.808], [9.153, 5.465, 6.786], [2.973, 3.546, 12.859], [9.29, 10.142, 15.454], [6.089, 9.77, 6.997], [4.4, 10.137, 12.842], [3.62, 0.699, 13.752], [8.081, 5.749, 9.104], [10.488, 8.792, 11.024], [5.771, 4.505, 14.8], [5.876, 3.805, 6.377], [10.422, 9.252, 14.629], [8.643, 6.316, 12.634], [6.269, 5.684, 10.988], [0.731, 3.371, 10.761], [10.291, 7.312, 8.099], [7.688, 7.738, 7.574], [4.943, 3.433, 7.687], [9.307, 1.02, 14.591], [8.811, 6.591, 7.907], [9.366, 3.856, 6.634], [3.839, 0.305, 6.332], [3.834, 8.443, 10.957], [5.399, 0.698, 6.729], [2.019, 2.998, 11.662], [8.244, 2.76, 12.914], [3.803, 2.226, 13.306], [10.576, 4.716, 11.382], [10.379, 6.126, 17.339], [8.405, 2.416, 11.312], [5.242, 8.067, 8.787], [7.687, 3.546, 10.45], [1.215, 5.233, 17.012], [3.756, 8.474, 9.358], [8.5, 3.417, 5.244], [6.584, 8.789, 8.164], [2.027, 0.345, 13.85], [9.995, 2.299, 10.885], [1.533, 9.385, 7.183], [3.312, 3.668, 7.477], [7.314, 9.8, 9.213], [9.131, 9.064, 21.034], [0.505, 9.265, 9.576], [5.182, 1.82, 7.919], [1.349, 9.373, 13.832], [9.004, 9.352, 11.323], [4.654, 4.724, 15.987], [1.046, 8.33, 8.362], [0.998, 9.135, 12.258], [9.106, 9.28, 23.272], [5.608, 0.215, 24.799], [1.331, 2.006, 16.367], [2.033, -0.147, 19.436], [10.955, 8.982, 19.114], [5.729, 5.026, 19.3], [9.148, 6.508, 21.058], [7.344, 6.232, 19.249], [0.532, 2.506, 20.704], [10.853, 5.148, 22.99], [2.102, 4.029, 23.276], [3.856, -0.108, 22.987], [3.854, 5.139, 22.981], [10.641, 0.968, 19.496], [10.856, -0.103, 22.979], [3.806, 4.196, 19.185], [2.053, 5.202, 19.215], [7.356, 6.615, 24.372], [2.104, 0.214, 24.8], [2.135, 3.846, 21.12], [7.59, 4.868, 15.975], [2.101, 2.656, 24.75], [5.404, 1.336, 20.546], [9.381, 10.378, 17.035], [5.601, 2.657, 24.754], [7.382, 7.647, 20.654], [3.854, 2.613, 22.794], [9.092, 3.333, 21.129], [7.176, 2.437, 20.721], [9.103, 5.468, 24.806], [10.171, 7.395, 16.411], [3.188, 6.962, 18.499], [10.675, 6.435, 18.932], [10.985, 3.858, 19.248], [10.854, 7.871, 22.793], [7.355, 7.869, 22.789], [5.89, 10.249, 19.395], [10.856, 6.618, 24.378], [5.605, 5.466, 24.795], [5.757, 9.018, 21.135], [10.856, 2.621, 22.792], [5.319, 6.555, 20.591], [3.856, 6.612, 24.369], [3.855, 7.865, 22.785], [10.856, 1.364, 24.374], [7.357, -0.104, 22.982], [7.356, 1.362, 24.377], [3.752, 2.575, 20.577], [3.212, 1.57, 18.797], [9.106, 0.214, 24.8], [2.105, 9.279, 23.271], [3.855, 1.362, 24.378], [10.794, 7.685, 20.689], [8.057, 3.018, 15.542], [9.104, 7.909, 24.746], [3.76, 7.788, 20.581], [5.604, 7.907, 24.743], [9.107, 2.656, 24.748], [5.604, 4.024, 23.275], [7.356, 5.144, 22.984], [9.105, 4.031, 23.278], [3.981, 9.416, 19.379], [7.228, 3.644, 19.164], [5.565, 3.813, 21.117], [2.107, 7.908, 24.744], [5.606, 9.278, 23.271], [2.064, 6.51, 20.761], [9.222, 10.072, 19.002], [2.107, 5.467, 24.801], [2.052, 9.055, 21.114], [7.35, 2.617, 22.797], [5.748, 5.09, 17.206], [7.792, 0.831, 19.768], [4.839, 7.502, 13.112], [2.782, 6.334, 13.718], [0.587, 3.75, 15.534], [3.181, 8.094, 16.757], [5.916, 0.411, 17.485], [6.685, 1.038, 14.414], [9.492, 5.17, 15.042], [7.977, 9.197, 15.209], [3.102, 1.53, 16.794], [3.679, 6.012, 15.649], [6.091, 10.096, 15.748], [7.36, 6.544, 14.904], [2.2, 1.27, 20.993], [9.034, 5.181, 17.456], [3.859, 3.376, 16.352], [6.172, 5.809, 13.011], [2.465, 9.91, 17.328], [7.427, 8.909, 19.023], [9.027, 4.924, 19.604], [9.249, 7.118, 14.56], [4.965, 8.513, 16.286]]}, "notes_on_the_results": {"known_limit": "Where our DFT code holds a lanthanide's 4f shell in the core, it uses pslibrary's PAW files with an added f projector. That projector was set by agreement with VASP, so a repeat in VASP isn't wholly independent. "}, "run_times": ["melt and quench of 2 cells with the learned potential PET-MAD, 64 runs (166 atoms): 2,627 to 6,850 s each on 4 vCPUs (AMD EPYC, Intel Xeon).", "r²SCAN relaxation in our DFT code, 128 runs (166 atoms): 137 to 1,995 s each on 16 vCPUs (AMD EPYC, Intel Xeon).", "HSE06 single point in our DFT code, 4 runs (166 atoms): 693 to 1,357 s each on 16 vCPUs (AMD EPYC, Intel Xeon)."]}